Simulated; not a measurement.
{"material": "GaN with Mg on 25% of the cation sites and Ta on 12.5% of the cation sites, stress-free", "wanted": "its permittivity, stiffness and piezoelectric constants", "series": ["GaN with 12 Mg on cation sites and 6 X on cation sites, in a cell of 48 formula units, stress-free: the element X changes", "GaN with 2n Mg on cation sites and n Ta on cation sites, in a cell of 48 formula units, stress-free: the number n changes", "GaN with 12 X on cation sites and 6 Ta on cation sites, in a cell of 48 formula units, stress-free: the element X changes"], "method": "Plane-wave PAW DFT in our DFT code, at 0 K, in a neutral periodic cell of 48 formula units, Ga30Mg12Ta6N48, with a smooth cutoff centred at 570 eV (510 in HSE06). Structures were searched with the learned potential PET-MAD, and relaxed on the forces of r²SCAN+rVV10. The cations are in one fixed quasi-random arrangement. The cell's a and c are relaxed, and it keeps its hexagonal shape. Values in r²SCAN, PBEsol, LDA and HSE06 are each relaxed again in that functional, on its own lattice. Gaps are between the last filled and the first empty level on four k-points that include Γ, after a search for lower electronic states. Optical permittivities and Born charges are by perturbation theory, on k-points that our DFT code refines. The ions' harmonic response, the stiffness and the Berry phases are by finite differences on a shifted 2×2×2 k-mesh, and in HSE06 on those four points.", "definitions": "Permittivities are relative and at fixed strain, stiffnesses are at fixed field, and piezoelectric constants are the proper ones. All are those of one domain, with no part from moving walls, hopping defects or a change of phase. Axis 3 is c, from a cation to the anion that it bonds along c, and the tensors are averaged about it. d33f = e33/C33 and e31f = e31 − e33·C13/C33 are a clamped film's, kt² = e33²/(e33² + ε₀·ε33·C33), and the sound speed is the longitudinal one at open circuit. The effective polar frequency is that at which one vibration with all the Born charges' strength would give the ions' part of the permittivity. The shifts are means along axis 3, for a field or a strain along it, and linearity is tested only there. Coordinations are Hoppe's effective ones.", "known_errors": ["Mean errors of r²SCAN+rVV10 against measurements at room temperature, with marks that were set beforehand: undoped wurtzites' stiffness, 5% on 15 values (mark 10%); undoped wurtzites' piezoelectric constants, 17% on 6 values (mark 20%); undoped wurtzites' static permittivity, 8% on 5 values (mark 15%); d33 in wurtzite alloys other than AlScN, 57% on 4 values (mark 30%), which misses; their gain in d33, 37% on 6 changes with doping (mark 50%); wurtzites' optical permittivity, 12% on 11 values (mark 10%) and 37% on 5 changes with doping (mark 50%), which misses.", "For GaN alone, the sizes were off by these amounts: static permittivity +0 to +1% (2 values); stiffness −2 to +5% (5 values); optical permittivity +1% (1 value).", "Most alloys' measured values are films' or resonators', and laboratories differ by up to about half, so that error may not all be the method's. Strained films, GaN's piezoelectric constants and hosts other than AlN, GaN and ZnO weren't checked against measurements.", "Against denser k-meshes, in three alloys, the semilocal permittivities, stiffnesses and e33 moved by 0.2% at most, and the shears' e by under 2%.", "In 8 polar cells VASP, along our DFT code's patterns of shifts, differed on average by 12.6% in the ions' part of ε33, 1.2% in e33 and 0.3% in C33.", "In 12 nitride alloys, the standard deviation between two or three quasi-random arrangements was 0 to 8% in e33, 1 to 12% in d33f and 0 to 5% in ε33."], "phases": {"wurtzite": {"static_permittivity_33": {"r²SCAN+rVV10": 11.93, "r²SCAN": 12.03, "PBEsol": 12.83, "LDA": 12.41, "HSE06": 11.79}, "static_permittivity_11": {"r²SCAN+rVV10": 10.27, "r²SCAN": 10.35, "PBEsol": 10.97, "LDA": 10.61, "HSE06": 10.06}, "optical_permittivity_33": {"r²SCAN+rVV10": 5.74, "r²SCAN": 5.71, "PBEsol": 6.31, "LDA": 6.21, "HSE06": 5.36}, "optical_permittivity_11": {"r²SCAN+rVV10": 5.52, "r²SCAN": 5.5, "PBEsol": 6.04, "LDA": 5.93, "HSE06": 5.19}, "e33_C_per_m2": {"r²SCAN+rVV10": 1.26, "r²SCAN": 1.16, "PBEsol": 1.24, "LDA": 1.36, "HSE06": 1.17}, "e31_C_per_m2": {"r²SCAN+rVV10": -0.42, "r²SCAN": -0.38, "PBEsol": -0.42, "LDA": -0.46, "HSE06": -0.38}, "e15_C_per_m2": {"r²SCAN+rVV10": -0.26, "r²SCAN": -0.23, "PBEsol": -0.26, "LDA": -0.28, "HSE06": -0.23}, "d33_pm_per_V": {"r²SCAN+rVV10": 7.0, "r²SCAN": 6.3, "PBEsol": 7.5, "LDA": 7.8, "HSE06": 6.4}, "d31_pm_per_V": {"r²SCAN+rVV10": -2.8, "r²SCAN": -2.5, "PBEsol": -3.0, "LDA": -3.1, "HSE06": -2.5}, "d15_pm_per_V": {"r²SCAN+rVV10": -3.3, "r²SCAN": -2.9, "PBEsol": -3.6, "LDA": -3.8, "HSE06": -2.9}, "d33f_pm_per_V": {"r²SCAN+rVV10": 4.8, "r²SCAN": 4.45, "PBEsol": 5.08, "LDA": 5.22, "HSE06": 4.52}, "e31f_C_per_m2": {"r²SCAN+rVV10": -0.91, "r²SCAN": -0.82, "PBEsol": -0.92, "LDA": -1.01, "HSE06": -0.83}, "thickness_coupling_kt2_percent": {"r²SCAN+rVV10": 5.4, "r²SCAN": 4.6, "PBEsol": 5.3, "LDA": 6.1, "HSE06": 4.8}, "C33_GPa": {"r²SCAN+rVV10": 262, "r²SCAN": 260, "PBEsol": 245, "LDA": 260, "HSE06": 260}, "C11_GPa": {"r²SCAN+rVV10": 285, "r²SCAN": 282, "PBEsol": 267, "LDA": 284, "HSE06": 286}, "C12_GPa": {"r²SCAN+rVV10": 123, "r²SCAN": 119, "PBEsol": 117, "LDA": 126, "HSE06": 120}, "C13_GPa": {"r²SCAN+rVV10": 102, "r²SCAN": 98, "PBEsol": 98, "LDA": 106, "HSE06": 99}, "C44_GPa": {"r²SCAN+rVV10": 77, "r²SCAN": 77, "PBEsol": 71, "LDA": 74, "HSE06": 79}, "sound_speed_along_c_km_per_s": {"r²SCAN+rVV10": 6.81, "r²SCAN": 6.79, "PBEsol": 6.6, "LDA": 6.73, "HSE06": 6.78}, "gap_eV": {"r²SCAN+rVV10": 1.95, "r²SCAN": 1.96, "PBEsol": 1.5, "LDA": 1.59, "HSE06": 2.81}, "lattice_constants_A": {"r²SCAN+rVV10": [3.259, 5.217], "r²SCAN": [3.266, 5.232], "PBEsol": [3.265, 5.228], "LDA": [3.235, 5.178], "HSE06": [3.267, 5.225]}, "what_explains_them_in_r²SCAN+rVV10": {"c_over_a": 1.601, "mean_u": 0.3808, "least_and_most_buckling_of_a_column_A": [0.51, 0.72], "volume_per_cation_site_A3": 24.0, "density_g_per_cm3": 5.969, "by_element": {"Ga": {"coordination": 3.9, "bond_A": 1.951, "bader_charge_e": 1.65, "born_charge_11_33_e": [2.73, 2.78], "shift_against_N_pm_per_MV_per_cm": 0.3, "shift_against_N_pm_per_percent_of_strain": 0.88}, "Ta": {"coordination": 4.0, "bond_A": 1.948, "bader_charge_e": 2.5, "born_charge_11_33_e": [3.74, 4.25], "shift_against_N_pm_per_MV_per_cm": 0.21, "shift_against_N_pm_per_percent_of_strain": 1.53}, "Mg": {"coordination": 3.9, "bond_A": 2.048, "bader_charge_e": 1.7, "born_charge_11_33_e": [1.85, 2.08], "shift_against_N_pm_per_MV_per_cm": 0.29, "shift_against_N_pm_per_percent_of_strain": 1.3}, "N": {"coordination": 3.9, "bond_A": 1.973, "bader_charge_e": -1.76, "born_charge_11_33_e": [-2.64, -2.79]}}, "largest_shear_stress_that_the_held_shape_leaves_GPa": 0.3, "effective_polar_frequency_11_33_per_cm": [527, 487], "ions'_part_of_the_permittivity_33": {"linear": 6.19, "between fields of ±1 MV/cm": 6.19}, "with_the_ions_clamped": {"e33_C_per_m2": -0.76, "C33_GPa": 397}, "ions'_part_of_e33_C_per_m2": {"linear": 2.02, "between strains of ±0.5%": 2.01}}}}, "changes": {"from": "GaN, stress-free", "the wurtzite phase's static permittivity along c": {"r²SCAN+rVV10": 1.39, "r²SCAN": 1.4, "PBEsol": 1.64, "LDA": 1.71, "HSE06": 1.51, "methods_agree_on_the_sign": "yes"}, "the wurtzite phase's e33, in C/m²": {"r²SCAN+rVV10": 0.47, "r²SCAN": 0.43, "PBEsol": 0.49, "LDA": 0.55, "HSE06": 0.4, "methods_agree_on_the_sign": "yes"}, "the wurtzite phase's d33 with its plane clamped, in pm/V": {"r²SCAN+rVV10": 2.84, "r²SCAN": 2.63, "PBEsol": 3.12, "LDA": 3.24, "HSE06": 2.6, "methods_agree_on_the_sign": "yes"}, "the wurtzite phase's thickness coupling kt², in %": {"r²SCAN+rVV10": 3.8, "r²SCAN": 3.2, "PBEsol": 3.8, "LDA": 4.4, "HSE06": 3.2, "methods_agree_on_the_sign": "yes"}, "the wurtzite phase's C33, in GPa": {"r²SCAN+rVV10": -142, "r²SCAN": -139, "PBEsol": -137, "LDA": -149, "HSE06": -141, "methods_agree_on_the_sign": "yes"}}, "r²SCAN+rVV10_structure_of_the_wurtzite_phase": {"cell_A": [[9.778, 0.0, 0.0], [0.0, 11.291, 0.0], [0.0, 0.0, 10.435]], "fractional_positions": {"Ga": "0.9970 0.0000 0.9883; 0.1666 0.2508 0.9933; 0.9925 0.0009 0.5045; 0.1677 0.2568 0.4983; 0.9934 0.1677 0.7532; 0.1596 0.4206 0.7573; 0.9966 0.6600 0.2470; 0.1698 0.9227 0.2470; 0.9974 0.4886 0.5018; 0.9843 0.6595 0.7566; 0.1616 0.9264 0.7605; 0.3384 0.1672 0.2573; 0.5051 0.4101 0.2557; 0.5037 0.2506 0.4956; 0.3374 0.4920 0.9965; 0.5088 0.7524 0.9872; 0.5035 0.9293 0.2598; 0.5056 0.9170 0.7568; 0.8263 0.2498 0.9906; 0.6630 0.1631 0.2526; 0.6649 0.0003 0.5017; 0.8281 0.2526 0.5031; 0.6714 0.1630 0.7550; 0.8309 0.4158 0.7538; 0.6643 0.4967 0.9928; 0.8277 0.9193 0.2538; 0.6738 0.4929 0.5045; 0.8306 0.7535 0.5033; 0.6730 0.6620 0.7568; 0.8326 0.9181 0.7556", "Ta": "0.9997 0.1646 0.2454; 0.1627 0.7517 0.4923; 0.3325 0.1667 0.7444; 0.3330 0.6672 0.2426; 0.3313 0.6683 0.7566; 0.6724 0.6657 0.2447", "Mg": "0.1627 0.4173 0.2496; 0.9987 0.5010 0.0001; 0.1572 0.7552 0.9963; 0.3358 0.9997 0.0008; 0.5042 0.2523 0.0000; 0.3375 0.0021 0.4949; 0.5059 0.4171 0.7531; 0.3336 0.4908 0.5000; 0.5101 0.7514 0.5019; 0.6687 0.0005 0.9981; 0.8369 0.4163 0.2475; 0.8412 0.7524 0.9915", "N": "0.9988 0.9976 0.1908; 0.1668 0.2383 0.1846; 0.9991 0.1647 0.4352; 0.1588 0.4143 0.4447; 0.9995 0.0036 0.6880; 0.1621 0.2514 0.6901; 0.9998 0.1704 0.9405; 0.1741 0.4123 0.9410; 0.0000 0.5075 0.1932; 0.1662 0.7530 0.2030; 0.9973 0.6675 0.4449; 0.1535 0.9143 0.4382; 0.9977 0.4981 0.6897; 0.1685 0.7570 0.6806; 0.0039 0.6644 0.9293; 0.1612 0.9246 0.9397; 0.3346 0.0017 0.2023; 0.5006 0.2483 0.1991; 0.3313 0.1769 0.4440; 0.5114 0.4150 0.4413; 0.3333 0.9984 0.6964; 0.5013 0.2412 0.6861; 0.3284 0.1711 0.9253; 0.5000 0.4226 0.9462; 0.3426 0.5046 0.1924; 0.5014 0.7525 0.1912; 0.3286 0.6700 0.4299; 0.5089 0.9176 0.4406; 0.3238 0.5098 0.6983; 0.4991 0.7434 0.6992; 0.3376 0.6645 0.9430; 0.5004 0.9096 0.9372; 0.6677 0.0002 0.1970; 0.8344 0.2384 0.1862; 0.6699 0.1657 0.4416; 0.8338 0.4125 0.4445; 0.6673 0.9979 0.6887; 0.8337 0.2489 0.6887; 0.6705 0.1686 0.9343; 0.8260 0.4126 0.9389; 0.6605 0.5049 0.1891; 0.8359 0.7535 0.1982; 0.6783 0.6598 0.4299; 0.8339 0.9170 0.4417; 0.6759 0.5049 0.6878; 0.8301 0.7524 0.6875; 0.6659 0.6626 0.9433; 0.8396 0.9218 0.9352"}}, "run_times": ["one phase's search with PET-MAD, and its r²SCAN+rVV10 relaxations in our DFT code, 2 runs (96 atoms): 258 to 318 s each on 8 vCPUs (Intel Xeon).", "r²SCAN+rVV10 relaxations and responses to fields and strains, for 1 phase, in our DFT code (96 atoms): 6,224 s on 16 vCPUs (Intel Xeon).", "the phases relaxed again in r²SCAN, in our DFT code, with steps from PET-MAD (96 atoms): 63 s on 8 vCPUs (Intel Xeon).", "r²SCAN relaxations and responses to fields and strains, for 1 phase, in our DFT code (96 atoms): 4,044 s on 16 vCPUs (AMD EPYC 9755).", "the phases relaxed again in PBEsol, in our DFT code, with steps from PET-MAD (96 atoms): 130 s on 8 vCPUs (Intel Xeon).", "PBEsol relaxations and responses to fields and strains, for 1 phase, in our DFT code (96 atoms): 2,624 s on 16 vCPUs (AMD EPYC).", "the phases relaxed again in LDA, in our DFT code, with steps from PET-MAD (96 atoms): 103 s on 8 vCPUs (Intel Xeon).", "LDA relaxations and responses to fields and strains, for 1 phase, in our DFT code (96 atoms): 2,750 s on 16 vCPUs (Intel Xeon).", "HSE06 relaxations and responses to fields and strains, for 1 phase, in our DFT code (96 atoms): 15,326 s on 16 vCPUs (Intel Xeon)."]}